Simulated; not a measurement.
{"material": "amorphous C₆₁Si₂₈H₆N₅ at 2.060 g/cm³", "nominal_atomic_percent": {"C": 61.0, "H": 6.0, "N": 5.0, "Si": 28.0}, "how_its_cells_were_made": "Learned potentials (NEPs) cooled 6 melts of about 104 atoms (starting temperature 3800 to 4000 K) at 8.5 to 35 K/ps, at the stated density. Of several coolings of each, the amorphous one of lowest energy was annealed by the learned potential PET-MAD. The amorphous ones were 4 from NEP89. VASP, in r²SCAN+rVV10 without spin, then relaxed each glass's atoms at 0 K. Springs hindered gas molecules from forming while it was hot. The density is an input. So fast a quench leaves far more dangling bonds than a real film has, and the composition may really crystallise or unmix.", "cell": "Number 3 of 4. One cell's values scatter about the glass's.", "atoms_in_the_cell": {"C": 64, "H": 6, "N": 6, "Si": 29}, "structure": {"method": "A learned potential's quench, last relaxed in r²SCAN+rVV10 by our DFT code.", "cubic_cell_side_angstrom": 11.049, "positions_angstrom": {"C": [[8.01, 6.41, 3.81], [2.18, 1.92, 5.1], [8.13, 8.47, 5.7], [2.39, 7.36, 1.1], [3.02, 8.5, 0.32], [6.14, 10.8, 0.62], [3.71, 8.4, 6.94], [7.97, 2.87, 5.78], [0.52, 6.22, 6.42], [9.21, 7.63, 5.42], [0.01, 0.66, 10.79], [2.47, 10.35, 4.84], [7.96, 10.58, 6.93], [5.68, 6.52, 9.91], [2.2, 4.07, 7.35], [3.05, 8.08, 5.76], [4.67, 6.59, 9.19], [4.51, 5.41, 1.66], [4.74, 7.86, 3.21], [2.05, 9.43, 10.88], [4.62, 8.83, 4.24], [2.37, 10.78, 10.81], [6.66, 0.01, 6.33], [2.19, 3.35, 4.9], [3.52, 1.54, 0.65], [6.58, 0.77, 1.54], [4.42, 8.95, 0.36], [9.47, 0.76, 4.18], [8.92, 0.78, 0.87], [7.06, 7.47, 3.8], [9.77, 9.04, 7.48], [2.07, 4.07, 1.75], [4.69, 10.35, 0.46], [8.49, 1.3, 3.3], [10.2, 1.33, 0.67], [10.93, 6.14, 1.41], [6.99, 8.44, 4.85], [8.91, 0.53, 7.4], [1.42, 0.83, 10.84], [3.27, 9.22, 4.77], [4.62, 9.56, 7.13], [6.78, 6.59, 10.82], [10.73, 10.08, 2.9], [2.62, 0.71, 4.7], [0.69, 5.65, 9.86], [5.63, 1.73, 2.1], [5.85, 2.44, 3.31], [1.45, 2.99, 0.96], [10.5, 10.77, 4.03], [4.65, 3.12, 3.85], [5.58, 9.97, 6.23], [8.69, 4.18, 6.38], [11.04, 9.29, 1.91], [10.41, 10.57, 10.02], [8.5, 9.3, 6.82], [2.12, 1.94, 0.4], [3.63, 0.18, 0.26], [9.09, 6.5, 4.66], [7.03, 9.91, 10.93], [5.99, 7.34, 2.89], [4.42, 2.19, 1.44], [8.04, 0.91, 1.93], [5.75, 9.15, 5.03], [2.74, 4.35, 5.96]], "H": [[5.42, 5.17, 5.61], [4.58, 10.05, 8.1], [3.96, 2.27, 3.96], [4.42, 2.57, 7.47], [6.92, 0.17, 5.25], [7.97, 4.97, 6.62]], "N": [[2.25, 6.05, 3.72], [10.86, 4.48, 3.84], [10.63, 2.51, 6.65], [1.9, 2.9, 7.8], [0.73, 0.06, 7.01], [5.12, 2.78, 6.77]], "Si": [[8.48, 6.23, 9.77], [8.47, 10.94, 10.39], [1.55, 5.64, 0.58], [3.48, 6.66, 2.48], [7.82, 4.87, 2.76], [4.6, 3.93, 5.57], [6.18, 5.96, 1.58], [3.26, 7.25, 8.34], [0.19, 9.16, 10.99], [7.54, 2.78, 3.95], [3.93, 3.82, 2.12], [9.64, 3.41, 7.85], [2.23, 6.3, 5.47], [10.48, 6.91, 10.74], [10.66, 3.08, 0.83], [10.22, 4.41, 9.88], [0.74, 7.6, 2.01], [10.15, 5.13, 5.33], [10.42, 10.62, 8.08], [9.34, 1.6, 5.89], [1.11, 1.76, 6.75], [6.14, 8.35, 10.99], [1.51, 4.41, 3.52], [1.47, 5.74, 8.11], [10.05, 4.74, 2.29], [0.68, 10.1, 5.52], [8.11, 1.7, 8.69], [10.72, 7.94, 6.38], [6.62, 1.95, 6.9]]}}, "density": {"method": "It's an input.", "g_per_cm3": 2.06}, "pressure": {"method": "The static pressure at that density, in r²SCAN+rVV10 by our DFT code.", "known_error": "It was within 1.5 GPa of VASP's in 19 films. It depends on the quench, and isn't a prediction of a deposited film's stress.", "gpa": -3.8}, "thermal_conductivity": {"method": "Calculated by the harmonic theory of Allen and Feldman, in r²SCAN+rVV10 without spin, by our plane-wave PAW DFT code. That relaxed the cell's atoms again at its volume, to 0.003 eV/Å, and found its force constants by perturbation theory, at 500 eV and the k-point (¼, ¼, ¼). They were interpolated to 4×4×4 wavevectors. The long-ranged forces of the Born charges are left out in this cell, where the filled and empty levels at that k-point, which may be a defect's, lie within 0.5 eV, and the levels there are smeared by 0.05 eV. A mode's diffusivity sums its couplings to the others by the heat flux, and we gave that sum's delta function a Gaussian's standard deviation of 1.9 meV, which is four spacings of the lower half of the modes. The modes have Bose–Einstein statistics, and the structure is frozen at every temperature. Anharmonicity, the long free paths of sound waves, any electrons' heat and a film's interfaces are left out.", "known_error": "It failed its check, and can read far too low. For 17 films of silicon nitride, silicon and carbon at room temperature, it gave a median 0.7 of the measured value, and 0.4 to 1.0 for eight in ten. It told them apart no better than one constant does. Hydrogenated silicon came out at a third of the measured value, and a bulk diamond-like carbon at under a tenth. Three carbon films read 0.8 to 1.5 at room temperature, and 0.4 to 0.9 at 100 K.", "cautions": ["Some of these results are doubtful; see the notes after them."], "at_300_k_w_per_m_k": 0.857, "along_x_y_and_z_at_300_k_w_per_m_k": [1.1, 0.901, 0.568], "by_temperature_w_per_m_k": {"100 K": 0.359, "150 K": 0.548, "200 K": 0.687, "250 K": 0.786, "300 K": 0.857, "400 K": 0.947, "500 K": 0.999, "600 K": 1.03}, "notes_on_the_results": {"cautions": ["In this cell, halving or doubling the Gaussian changes the value at 100 K by 12%."]}}, "notes_on_the_results": {"remarks": ["2 of the 6 melts ended with crystallites or stacked layers, and are left out.", "The cells that count have small voids, as 2% of their volume lies over 2.5 Å from any atom."]}, "run_times": ["r²SCAN+rVV10 relaxation, perturbation theory and Allen–Feldman sums in our DFT code (105 atoms): 523 s on 16 vCPUs (AMD EPYC)."]}